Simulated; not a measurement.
{"formula": "Sc3Zr2In4", "space_group": "C2/m", "property": "Bader charges", "method": {"name": "r²SCAN, with Bader's analysis of the density", "program": "our DFT code", "known_error": "In our tests on over 100 crystals, our DFT code's and VASP's mean charges of an element differed by 0.01 e in the median, and by about 0.3 e at most, in perchlorates, where our DFT code's match a calculation with all the electrons."}, "notes": ["Sites are numbered by element in the order of the structure's list, and are given only where an element's atoms differ by 0.05 e or more.", "A Bader charge is not an oxidation state: in a salt it's usually smaller, and in an alloy it also counts how the atoms share the space.", "Our own script averages the atoms' charges, and gives any maximum of the density on a bond between two like atoms of a non-metal or metalloid to those atoms.", "Electrons between the atoms, as in an electride, count as an atom's unless the density has a maximum there.", "The remaining notes are on the crystal's structure and ground state.", "r²SCAN can give a metal moments that are too large, or that the real one lacks, and can choose the wrong order."], "values": {"mean_charges_e": {"Sc": 1.27, "Zr": 0.6, "In": -1.25}, "charges_of_unlike_sites_e": {"In1": -1.35, "In2": -1.16}, "mean_basin_volumes_Å3": {"Sc": 13.7, "Zr": 21.7, "In": 29.7}}, "structure": {"cell": {"a": 9.461, "b": 4.555, "c": 9.605, "beta": 100.95}, "sites": [["Sc", "2a", 0, 0, 0], ["Sc", "4i", 0.3268, 0, 0.4301], ["Zr", "4i", 0.3432, 0, 0.7809], ["In", "4i", 0.0012, 0, 0.6602], ["In", "4i", 0.3267, 0, 0.1047]], "relaxed_in": "r²SCAN", "starting_structure": "a calculated one from the Alexandria database"}, "ground_state": {"method": "r²SCAN", "program": "our DFT code", "energy_above_hull_meV_per_atom": 74, "magnetic_order": "antiferromagnetic"}, "run_times": {"this_property": ["Our DFT code, r²SCAN single point with Bader charges (18 atoms, 240 k-points, spin-polarised): 98 s on 16 vCPUs (AMD EPYC)."]}}